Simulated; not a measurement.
{"formula": "PdPt3In", "space_group": "Pnma", "property": "Bader charges", "method": {"name": "r²SCAN, with Bader's analysis of the density", "program": "our DFT code", "known_error": "In our tests on over 100 crystals, our DFT code's and VASP's mean charges of an element differed by 0.01 e in the median, and by about 0.3 e at most, in perchlorates, where our DFT code's match a calculation with all the electrons."}, "notes": ["A Bader charge is not an oxidation state: in a salt it's usually smaller, and in an alloy it also counts how the atoms share the space.", "Our own script averages the atoms' charges, and gives any maximum of the density on a bond between two like atoms of a non-metal or metalloid to those atoms.", "Electrons between the atoms, as in an electride, count as an atom's unless the density has a maximum there.", "The values leave out spin–orbit coupling."], "values": {"mean_charges_e": {"Pd": -0.01, "Pt": -0.37, "In": 1.11}, "mean_basin_volumes_Å3": {"Pd": 14.8, "Pt": 17.3, "In": 12.9}}, "structure": {"cell": {"a": 5.658, "b": 4.007, "c": 14.06}, "sites": [["Pd", "4c", 0.1215, 0.25, 0.0492], ["Pt", "4c", 0.1189, 0.25, 0.2496], ["Pt", "4c", 0.131, 0.25, 0.85], ["Pt", "4c", 0.1275, 0.25, 0.4484], ["In", "4c", 0.1338, 0.25, 0.6469]], "relaxed_in": "r²SCAN", "starting_structure": "a calculated one from the Alexandria database"}, "ground_state": {"method": "r²SCAN", "program": "our DFT code", "energy_above_hull_meV_per_atom": 20, "magnetic_order": "none"}, "run_times": {"this_property": ["Our DFT code, r²SCAN single point with Bader charges (20 atoms, 288 k-points): 77 s on 16 vCPUs (Intel Xeon)."]}}